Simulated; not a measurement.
{"title": "A matched pair for the selective deposition of HfO₂: HfCl₄, with SiMe₂(NMe₂)₂ as the inhibitor, on Cu(111) and on Ta₂O₅", "precursor": "HfCl₄ [hafnium tetrachloride]", "inhibitor": "SiMe₂(NMe₂)₂ [bis(dimethylamino)dimethylsilane]", "co-reactant": "H₂O [water]", "series": ["Selective deposition: HfCl₄ [hafnium tetrachloride], after each inhibitor, on two surfaces. The first is bare Cu(111), and the second is amorphous Ta₂O₅ with 4.7 OH per nm²", "Selective deposition: HfCl₄ [hafnium tetrachloride], after SiMe₂(NMe₂)₂ [bis(dimethylamino)dimethylsilane], on two surfaces. The first is bare Cu(111), and the second is each member in turn"], "method": "Plane-wave PAW DFT, on periodic slabs. Learned potentials quenched any glass and proposed the poses and paths, and r²SCAN+rVV10 refined the lowest, so it gives the structures, bond lengths and charges. The other functionals' energies are single points on those structures, with hybrids only where the slab has a gap. A lower pose or path may exist, and only a few sorts of first reaction were searched. On a layer those were up to three sorts at what is left of the surface, and one attack on the inhibitor.", "known_errors": "Such calculations failed our test of whether they predict a measured selectivity. A kinetic rule, which we fixed beforehand, turned their energies into a call of growth on one surface, on the other, or with no selectivity. It was right for 22 of 50 published cases (44%), where always saying “no selectivity” is right for 25. Of the 25 selective cases it got 6 and had 3 backwards, and it called 9 of the other 25 selective. Where all the functionals agreed it was right for 19 of 38. On 24 further cases it got 11, as does that same guess. This tests the slabs, the energies and that rule together, and says nothing of any one energy's accuracy. The simpler comparisons of rates that are given here weren't tested themselves, and neither they nor the methods' agreement should be read as a forecast of whether or where a film grows. Each surface is one small, ideal patch, which is taken to stay as it is. A rate is that of the most reactive site that was found, however scarce, so a face with few such sites can seem as reactive as one with many. Steps, grain boundaries, dirt, later reactions, the precursor's decomposition in the gas and the growth of nuclei are left out, so a ratio of first steps' rates isn't a film's selectivity. This method's transition states missed our check against measurements: r²SCAN+rVV10 put 18 of 19, mostly of small molecules on silicon and metals, lower against the gas than experiments do, and was off by 0.38 eV on average (76% of their mean size, or 3.7 decades in a rate at 250 °C), and rev-vdW-DF2 by 0.30 eV (59%). A second check judged r²SCAN+rVV10's mean errors by pass marks that we fixed beforehand. Its measurements are mostly of small molecules, and its desorptions mostly of weakly bound ones, near 200 K. The 55 free-energy barriers to desorption from metals were 22% off, mostly too high, which passes, but is no better than guessing one value for all (rev-vdW-DF2 was 30% off, mostly too low, and misses). Without Au and Ag r²SCAN+rVV10's error is 32%, which would miss. The 31 on bare oxides and graphite were 18% off, which passes (rev-vdW-DF2 was 29% off, and misses). The 20 prefactors of desorption were 1.5 decades off, mostly too high, which only just passes, but is no better than guessing one value for all. The 16 free-energy barriers to a first reaction on metals were 26% off, mostly too low, which misses (rev-vdW-DF2 was 26% off, mostly too low, and misses). The 14 free-energy barriers to a layer's decomposition on metals were 51% off, mostly too high, which misses, and is no better than guessing one value for all (rev-vdW-DF2 was 50% off, and misses). The worst was four times too high, in a perfect layer that left its fragments no free site, and 3 more layers gave no value. The 10 chances that a precursor reacts at a collision were 4.2 decades off, too high in 8, which misses, and is no better than guessing one value for all (rev-vdW-DF2 was 4.0 decades off, too high in 8, and misses). About half of those references are our estimates from the dose that saturates a face, whereas the calculation is for its best site. The 12 chances that H₂ or CH₄ reacts at a collision with a metal were 1.6 decades off, too high in 12, which passes (rev-vdW-DF2 was 1.0 decades off, too high in 10, and passes). The 43 full layers' densities were 27% off, which misses. On metals the outcome was right for 42 of 43 molecules that react on heating, and 18 of 27 that leave whole, which misses. Another 5 of its slowest cases hadn't ended. No rate was checked for a precursor of Mo, Ru or Hf, on a native oxide, or for any precursor on a layer. The Ta₂O₅ slab isn't in its lowest form. The values here count from the slab as it was prepared, unless they say otherwise.", "definitions": "Energies are electronic ones, in eV, with no zero-point term. A binding energy, a top and a reaction energy count from the surface and the molecule apart, and are negative where they lie lower. A reaction's top is its highest saddle, or what stands in for one, and its products may lie higher still. Its barrier is that top above the whole molecule's bound state, as it's given. No barrier was searched between that state and the gas or a path's start, so the desorption barrier is taken as the binding's size. A reaction's values are those of the site where its path was followed, and its product may lie lower at another. A table of the fastest reaction's rates takes each method's own fastest at each temperature. But on a layer each reaction's way in from the gas was followed too, and gives the top where it's the harder step. A layer's loss counts from the intact layer, with any co-reactant apart. It's that of one of the better-held molecules, so a weaker one may go sooner, and the last ones later. A method that has no value for it is given r²SCAN+rVV10's in the fates. Those and the uptakes are a freshly dosed layer's, before any co-reactant. A star marks what is bound to the surface, and ·H a molecule or ligand that has taken up a hydrogen.", "rates": {"about": "Rates are by transition-state theory, from each named method's energies on r²SCAN+rVV10's structures, with a value for each temperature. The spread is the range of the methods' logarithms. rev-vdW-DF2 and optB88-vdW are close kin, so their agreement shows little. Gases are ideal, with their translation, rigid rotation, symmetry number and spin. Calculated vibrations are r²SCAN+rVV10's harmonic ones, of the whole molecule and of the surface's light atoms that it engages. A small imaginary one counts as real, and any under 50 cm⁻¹ is raised to that. Estimated vibrations come from a rule of ours, which turns a gas's rigid motions into soft vibrations and is fitted to calculated ones, so their prefactors are only typical ones. On 919 calculated states, most of them outside that fit, it misses the free energy's thermal part by 12% on average (about 13-fold in a rate at 280 °C), and by far more with bulky ligands, so it's shifted to match a like calculated state where there is one. Every site is taken to cover 0.2 nm², to match the calculated one, to ignore its neighbours and to trap each molecule that strikes it while it's empty. Desorption follows from that by detailed balance. “At once” marks a constant over kT/h, about 10¹³ s⁻¹, where this theory fails and no spread is given. A reaction's rate is how fast an unreacted site is converted for good, if that were its only reaction. A product can fall back until its by-product leaves, or until a further step uses it up, which is assumed to take a second. Only the time that a site spends unreacted is counted, so a rate can exceed that step's. A reaction with no barrier, whose product lies below the bound molecule, is taken straight from the gas, with no wait as that molecule, so its rate is an upper limit. A layer's group that leaves as a molecule counts as lost only once it's in the gas. An H atom that splits off an arriving molecule on a metal is assumed not to return. The rate includes the wait for a molecule, so it can't exceed the collisions, and methods that all reach that limit may still differ on the barrier. Tunnelling, other conformers and a weakly bound molecule's free gliding are left out, so the spread isn't the whole error. These are single steps on an ideal face, and not rates of growth.", "celsius": [150, 250, 350], "pressures_Pa": {"precursor": 10, "inhibitor": 100, "co-reactant": 100}}, "surfaces": {"Cu(111)": {"is": "bare Cu(111)", "work_function_eV": {"r²SCAN+rVV10": 4.93}}, "Ta₂O₅": {"is": "amorphous Ta₂O₅ with 4.7 OH per nm²", "note": "This is one patch of 1.3 nm² of one glass, whose sites differ from each other and from other patches'.", "slab's_band_edges_from_the_vacuum_eV": {"r²SCAN+rVV10": {"highest_filled": -6.63, "lowest_empty": -2.87}, "HSE06-D3(BJ)": {"highest_filled": -7.41, "lowest_empty": -2.54}}}}, "precursor_on_the_clean_surfaces": {"Cu(111)": {"cell": "0.88 nm², 64 atoms before the gas, 4×4 k-points and 510 eV", "whole_molecule": {"held_by": "4 bonds between its Hf and the face's Cu and 3 bonds between its Cl and the face's Cu", "shortest_distances_Å": {"its Hf to the face's Cu": 2.51, "its Cl to the face's Cu": 2.43}, "its_most_stretched_bond": "Hf–Cl, by 8%", "bader_charge_of_the_bound_molecule_e": -0.3, "binding_energy_eV": {"r²SCAN+rVV10": -1.24, "rev-vdW-DF2": -0.72, "optB88-vdW": -0.78, "spread": "0.52 eV (42%)"}, "vibrations": "calculated", "desorption": {"log10_prefactor_per_second_at_250_C": 16.5, "log10_rate_constant_per_second": {"r²SCAN+rVV10": [3.0, 5.6, 7.4], "rev-vdW-DF2": [9.2, 10.6, 11.6], "optB88-vdW": [8.5, 10.1, 11.1], "spread": [6.2, 5.0, 4.2]}}}, "fastest_reaction_by_r²SCAN+rVV10_at_250_C": {"equation": "HfCl₄ → HfCl₃* + Cl*", "doubts": ["Some of these results are doubtful; see the notes after them."], "sort": "scission of its Hf–Cl bond", "lengths_at_its_top_Å": {"Hf–Cl, parting": 2.95}, "bader_charge_of_the_gas's_atoms_at_its_end_e": -0.21, "barrier_eV": {"r²SCAN+rVV10": 0.13, "rev-vdW-DF2": 0.08, "optB88-vdW": 0.08, "spread": "0.05 eV (38%)"}, "top_eV": {"r²SCAN+rVV10": -1.11, "rev-vdW-DF2": -0.64, "optB88-vdW": -0.7, "spread": "0.47 eV (42%)"}, "reaction_energy_eV": {"r²SCAN+rVV10": -1.19, "rev-vdW-DF2": -0.71, "optB88-vdW": -0.77, "spread": "0.48 eV (40%)"}, "vibrations": "calculated", "log10_prefactor_per_second_at_250_C": 12.8, "notes_on_the_results": {"doubts": ["By r²SCAN+rVV10 at 250 °C its product mostly falls back, so its rate rests on the assumed further step, and would be higher if that is quicker, as when its parts move apart on the metal or one of them desorbs."]}}, "log10_rate_of_the_fastest_reaction_per_site_per_second": {"r²SCAN+rVV10": [0.0, -1.4, -3.1], "rev-vdW-DF2": [-4.6, -6.1, -7.0], "optB88-vdW": [-3.9, -5.5, -6.5], "spread": [4.6, 4.7, 3.9]}}, "Ta₂O₅": {"cell": "1.27 nm², 102 atoms before the gas, 1×1 k-points and 540 eV", "whole_molecule": {"held_by": "2 bonds between its Hf and the face's O, 1 bond between its Cl and the face's Ta and 2 hydrogen bonds between its Cl and the face's H", "shortest_distances_Å": {"its Hf to the face's O": 2.13, "its Cl to the face's Ta": 2.62, "its Cl to the face's H": 2.24}, "its_most_stretched_bond": "Hf–Cl, by 11%", "bader_charge_of_the_bound_molecule_e": -0.06, "binding_energy_eV": {"r²SCAN+rVV10": -2.21, "rev-vdW-DF2": -1.84, "optB88-vdW": -2.1, "HSE06-D3(BJ)": -2.33, "ωB97M-V": -2.36, "spread": "0.52 eV (24%)"}, "vibrations": "calculated", "desorption": {"log10_prefactor_per_second_at_250_C": 17.9, "log10_rate_constant_per_second": {"r²SCAN+rVV10": [-7.1, -2.3, 0.9], "rev-vdW-DF2": [-2.7, 1.3, 3.9], "optB88-vdW": [-5.7, -1.2, 1.9], "HSE06-D3(BJ)": [-8.6, -3.5, -0.1], "ωB97M-V": [-8.9, -3.8, -0.3], "spread": [6.2, 5.1, 4.2]}}}, "fastest_reaction_by_r²SCAN+rVV10_at_250_C": {"equation": "O–H* + HfCl₄ → O–HfCl₃* + HCl", "sort": "exchange of its Cl with the face's O–H", "lengths_at_its_top_Å": {"O–H, parting": 1.37, "H–Cl, forming": 1.44, "Hf–O, forming": 2.04}, "barrier_eV": {"r²SCAN+rVV10": 0.83, "rev-vdW-DF2": 0.7, "optB88-vdW": 0.76, "HSE06-D3(BJ)": 0.78, "ωB97M-V": 0.99, "spread": "0.29 eV (35%)"}, "top_eV": {"r²SCAN+rVV10": -1.38, "rev-vdW-DF2": -1.14, "optB88-vdW": -1.33, "HSE06-D3(BJ)": -1.56, "ωB97M-V": -1.37, "spread": "0.42 eV (30%)"}, "reaction_energy_with_the_by_product_in_the_gas_eV": {"r²SCAN+rVV10": -1.47, "rev-vdW-DF2": -1.23, "optB88-vdW": -1.43, "HSE06-D3(BJ)": -1.6, "ωB97M-V": -1.63, "spread": "0.40 eV (27%)"}, "desorption_barrier_of_the_by_product_eV": {"r²SCAN+rVV10": 0.3, "rev-vdW-DF2": 0.3, "optB88-vdW": 0.33, "HSE06-D3(BJ)": 0.43, "ωB97M-V": 0.23, "spread": "0.20 eV (67%)"}, "vibrations": "calculated and estimated", "log10_prefactor_per_second_at_250_C": 13.5, "notes_on_the_results": {"doubts": ["A path with a saddle 0.28 eV lower was passed over, for its poorer product or its other stages."]}}, "log10_rate_of_the_fastest_reaction_per_site_per_second": {"r²SCAN+rVV10": [4.1, 4.1, 4.1], "rev-vdW-DF2": [4.2, 4.1, 4.1], "optB88-vdW": [4.1, 4.1, 4.1], "HSE06-D3(BJ)": [4.1, 4.1, 4.1], "ωB97M-V": [3.2, 4.1, 4.1], "spread": [1.0, 0.0, 0.0]}, "other_reactions": [{"equation": "HfCl₄ → HfCl₃* + Cl*", "doubts": ["Some of these results are doubtful; see the notes after them."], "r²SCAN+rVV10": {"reaction_energy_eV": -2.2}, "notes_on_the_results": {"doubts": ["At 250 °C its product mostly falls back.", "Its top has no imaginary vibration among the atoms that were moved, so it's very flat, or needs more of the face to move."]}}]}}, "inhibitor_on_the_clean_surfaces": {"Cu(111)": {"cell": "0.88 nm², 64 atoms before the gas, 4×4 k-points and 510 eV", "whole_molecule": {"held_by": "no bond or hydrogen bond, going by distances", "shortest_distances_Å": {"its N to the face's Cu": 2.35}, "its_most_stretched_bond": "Si–N, by 3%", "bader_charge_of_the_bound_molecule_e": 0.01, "binding_energy_eV": {"r²SCAN+rVV10": -1.16, "rev-vdW-DF2": -0.77, "optB88-vdW": -0.94, "spread": "0.39 eV (34%)"}, "vibrations": "calculated", "desorption": {"log10_prefactor_per_second_at_250_C": 19.7, "log10_rate_constant_per_second": {"r²SCAN+rVV10": [6.9, 9.4, 11.0], "rev-vdW-DF2": [11.5, "at once", "at once"], "optB88-vdW": [9.5, 11.5, 12.8], "spread": [4.6, null, null]}}}, "fastest_reaction_by_r²SCAN+rVV10_at_250_C": {"equation": "SiMe₂(NMe₂)₂ → C₆H₁₇N₂Si* + H*, by C–H scission", "doubts": ["Some of these results are doubtful; see the notes after them."], "sort": "scission of one of its C–H bonds", "lengths_at_its_top_Å": {"C–H, parting": 1.96}, "bader_charge_of_the_gas's_atoms_at_its_end_e": -0.38, "barrier_eV": {"r²SCAN+rVV10": 1.09, "rev-vdW-DF2": 0.92, "optB88-vdW": 0.98, "spread": "0.17 eV (16%)"}, "top_eV": {"r²SCAN+rVV10": -0.06, "rev-vdW-DF2": 0.15, "optB88-vdW": 0.04, "spread": "0.21 eV"}, "reaction_energy_eV": {"r²SCAN+rVV10": -0.47, "rev-vdW-DF2": -0.07, "optB88-vdW": -0.18, "spread": "0.40 eV (85%)"}, "vibrations": "calculated", "log10_prefactor_per_second_at_250_C": 14.9, "notes_on_the_results": {"doubts": ["By r²SCAN+rVV10 at 250 °C its H could return within a second, so its rate holds only if that H is carried off.", "Its reaction energy is that of a lower form of the product, to which no way was calculated."]}}, "log10_rate_of_the_fastest_reaction_per_site_per_second": {"r²SCAN+rVV10": [1.8, 1.5, 1.3], "rev-vdW-DF2": [-0.7, -0.6, -0.5], "optB88-vdW": [0.6, 0.5, 0.4], "spread": [2.5, 2.1, 1.8]}, "other_reactions": [{"equation": "SiMe₂(NMe₂)₂ → SiMe₂(NMe₂)* + NMe₂*", "doubts": ["Some of these results are doubtful; see the notes after them."], "r²SCAN+rVV10": {"top_eV": 0.23, "reaction_energy_eV": -0.65}, "notes_on_the_results": {"doubts": ["At 250 °C its product mostly falls back.", "Another proposed path, which might be lower, came to nothing in DFT.", "On its path the molecule comes near its periodic image, so the values include that contact.", "Its reaction energy is that of a lower form of the product, to which no way was calculated."]}}]}}, "inhibitor_layers": {"Cu(111)": {"form": "a layer of SiC₆H₁₇N₂ from SiMe₂(NMe₂)₂, held by C–Cu bonds (SiMe₂(NMe₂)₂ → SiC₆H₁₇N₂* + ½ H₂)", "molecules_in_the_cell": 3, "molecules_per_nm2": 2.0, "height_Å": 6.1, "bonds_to_the_face": {"C–Cu": {"for_each_molecule": 1.7, "mean_Å": 2.16}, "N–Cu": {"for_each_molecule": 0.7, "mean_Å": 2.19}}, "share_of_the_face_hidden_from_above": 0.95, "widest_opening_from_above_Å": 1.1, "widest_opening_with_one_missing_Å": 5.5, "notes_on_the_results": {"doubts": ["By r²SCAN+rVV10 this form wouldn't be taken up in 100 s at 100 Pa and then stay for a second, between 100 and 300 °C, so the layer may not form.", "At 200 °C, with the inhibitor at 100 Pa and what it gives off at 0.1 Pa, this layer's free energy is about 1.4 eV a cell above that of the clean face, by r²SCAN+rVV10 and a lone molecule's thermal terms. So it would fill only with more of the inhibitor, or less of that gas."]}}}, "precursor_on_a_full_layer": {"Cu(111)": "It wasn't calculated, since this layer isn't shown to stay at any of these temperatures, by any of the methods.", "Ta₂O₅": {"note": "These take the layer as given, though r²SCAN+rVV10 doesn't show it to stay at 250 or 350 °C.", "cell": "1.27 nm², with 170 atoms in the slab and its layer, 1×1 k-points and a cutoff of 540 eV", "not_searched": ["The clean face's reaction HfCl₄ → HfCl₃* + Cl* wasn't searched here."], "whole_molecule": {"held_by": "no bond or hydrogen bond, going by distances", "shortest_distances_Å": {"its Hf to an inhibitor's H": 2.86}, "height_of_its_Hf_above_the_undisturbed_layer's_highest_heavy_atom_Å": 1.5, "bader_charge_of_the_bound_molecule_e": -0.01, "binding_energy_eV": {"r²SCAN+rVV10": -0.44, "rev-vdW-DF2": -0.39, "optB88-vdW": -0.59, "HSE06-D3(BJ)": -0.53, "ωB97M-V": -0.49, "spread": "0.20 eV (45%)"}, "vibrations": "estimated", "desorption": {"log10_rate_constant_per_second": {"r²SCAN+rVV10": [12.6, "at once", "at once"], "rev-vdW-DF2": ["at once", "at once", "at once"], "optB88-vdW": [10.8, 11.9, 12.6], "HSE06-D3(BJ)": [11.5, 12.5, "at once"], "ωB97M-V": [12.0, 12.9, "at once"]}}}, "fastest_reaction_by_r²SCAN+rVV10_at_250_C": {"equation": "O–H* + HfCl₄ → O–HfCl₃* + HCl", "doubts": ["Some of these results are doubtful; see the notes after them."], "sort": "exchange of its Cl with the face's O–H", "lengths_at_its_top_Å": {"O–H, parting": 1.46, "H–Cl, forming": 1.4, "Hf–O, forming": 2.08}, "barrier_eV": {"r²SCAN+rVV10": 1.22, "rev-vdW-DF2": 1.58, "optB88-vdW": 1.49, "HSE06-D3(BJ)": 1.33, "ωB97M-V": 1.07, "spread": "0.51 eV (42%)"}, "top_eV": {"r²SCAN+rVV10": 0.79, "rev-vdW-DF2": 1.19, "optB88-vdW": 0.9, "HSE06-D3(BJ)": 0.8, "ωB97M-V": 0.59, "spread": "0.60 eV (76%)"}, "reaction_energy_with_the_by_product_in_the_gas_eV": {"r²SCAN+rVV10": 0.8, "rev-vdW-DF2": 1.12, "optB88-vdW": 0.9, "HSE06-D3(BJ)": 0.75, "ωB97M-V": 0.53, "spread": "0.59 eV (74%)"}, "vibrations": "calculated and estimated", "log10_prefactor_per_second_at_250_C": 10.8, "notes_on_the_results": {"doubts": ["Its saddle wasn't followed down to the reactants and the products.", "In the learned potential its products didn't keep the equation's bonds while they lay together on the surface, so only their energy apart is given."]}}, "log10_rate_of_the_fastest_reaction_per_site_per_second": {"r²SCAN+rVV10": [-10.6, -8.9, -7.8], "rev-vdW-DF2": [-15.3, -12.8, -11.0], "optB88-vdW": [-11.9, -10.0, -8.7], "HSE06-D3(BJ)": [-10.7, -9.0, -7.9], "ωB97M-V": [-8.2, -7.0, -6.1], "spread": [7.1, 5.8, 4.9]}, "other_reactions": [{"equation": "O–[C₄H₁₂NSi]* + HfCl₄ → O–HfCl₃* + [C₄H₁₂NSi]Cl, where the inhibitor's group is in square brackets", "r²SCAN+rVV10": {"top_eV": 1.22, "reaction_energy_with_the_by_product_in_the_gas_eV": 0.09}}]}}, "precursor_on_a_layer_with_one_molecule_missing": {"Cu(111)": "It wasn't calculated, since this layer isn't shown to stay at any of these temperatures, by any of the methods.", "Ta₂O₅": {"note": "These take the layer as given, though r²SCAN+rVV10 doesn't show it to stay at 250 or 350 °C.", "cell": "1.27 nm², with 153 atoms in the slab and its layer, 1×1 k-points and a cutoff of 540 eV", "not_searched": ["The clean face's reaction HfCl₄ → HfCl₃* + Cl* wasn't searched here."], "whole_molecule": "No adsorbed state in which it stays whole is given.", "fastest_reaction_by_r²SCAN+rVV10_at_250_C": {"equation": "O–H* + HfCl₄ → O–HfCl₃* + HCl", "doubts": ["Some of these results are doubtful; see the notes after them."], "sort": "exchange of its Cl with the face's O–H", "lengths_at_its_top_Å": {"O–H, parting": 1.48, "H–Cl, forming": 1.39, "Hf–O, forming": 1.99}, "top_eV": {"r²SCAN+rVV10": -0.32, "rev-vdW-DF2": -0.14, "optB88-vdW": -0.43, "HSE06-D3(BJ)": -0.37, "ωB97M-V": -0.36, "spread": "0.29 eV (91%)"}, "reaction_energy_with_the_by_product_in_the_gas_eV": {"r²SCAN+rVV10": -0.2, "rev-vdW-DF2": -0.1, "optB88-vdW": -0.32, "HSE06-D3(BJ)": -0.4, "ωB97M-V": -0.33, "spread": "0.30 eV (150%)"}, "vibrations": "calculated and estimated", "notes_on_the_results": {"doubts": ["In DFT its products didn't keep the equation's bonds while they lay together on the surface, so only their energy apart is given.", "Other bonds changed too, or an inhibitor was pushed up, and the energies include that."]}}, "log10_rate_of_the_fastest_reaction_per_site_per_second": {"r²SCAN+rVV10": [3.0, 2.3, 1.8], "rev-vdW-DF2": [0.8, 0.5, 0.3], "optB88-vdW": [3.9, 3.3, 2.7], "HSE06-D3(BJ)": [3.5, 2.8, 2.2], "ωB97M-V": [3.4, 2.6, 2.1], "spread": [3.1, 2.8, 2.4]}, "other_reactions": [{"equation": "O–[C₄H₁₂NSi]* + HfCl₄ → O–HfCl₃* + [C₄H₁₂NSi]Cl, where the inhibitor's group is in square brackets", "doubts": ["Some of these results are doubtful; see the notes after them."], "r²SCAN+rVV10": {"top_eV": 0.7, "reaction_energy_with_the_by_product_in_the_gas_eV": -0.87}, "notes_on_the_results": {"doubts": ["Other bonds changed too, or an inhibitor was pushed up, and the energies include that."]}}], "notes_on_the_results": {"doubts": ["No sound bound state of the whole precursor was found."]}}}}